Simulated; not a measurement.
{"formula": "CoNi8", "space_group": "I4/mmm", "property": "relaxed structure and formation energy", "method": {"name": "r²SCAN", "program": "dft", "known_error": "On magnetic metals in our tests, it missed measured formation enthalpies by 0.08 eV per atom and volumes by 2% on average. Its competing phases and elements may have used one too. Put on one zero, their energies agreed within 0.13 meV per atom in nine of ten, but about one magnetic run in fifty ended in another state."}, "notes": ["A learned potential took the relaxation's first steps, and DFT finished it. No distortion of lower symmetry was looked for, except any that an order of spins or orbitals brings, so the crystal may be unstable against one.", "The hull is built from a list of measured and predicted phases of these elements, in the same method. Most of those were relaxed by a learned potential and then loosely by DFT, which in a few left the potential's cell as it was.", "In our tests the cohesive energies of 22 transition metals missed by 0.4 eV per atom on average, and a compound carries its elements' errors in proportion.", "The states at the Fermi level are averaged over about 0.1 eV.", "A label such as Ni1 counts that element's sites, in the structure's order.", "The formation energy is relative to ferromagnetic fcc Co (lower in r²SCAN than its usual form) and ferromagnetic fcc Ni.", "Our list of phases has no other structure of this formula, so none was compared.", "r²SCAN puts the magnetic metals Cr, Fe and Co too low in energy beside many of their compounds, so one that has been made can seem unstable, most of all where that element is among its competing phases. In our tests, the formation energies of CoSb, Co₂P, Zr₂Co, HfCo₂, FeGe, FeSi and Cr₃Si lay about 0.1 to 0.2 eV per atom above measured ones, but those of Pt's alloys with Cr or Fe (CrPt₃, FePt, FePt₃ and Fe₃Pt) lay about as far below.", "r²SCAN can give a metal moments that are too large, or that the real one lacks, and can choose the wrong order."], "values": {"formation_energy_eV_per_atom": -0.006, "energy_above_hull_meV_per_atom": 0, "cohesive_energy_eV_per_atom": 4.67, "band_gap_eV": 0.0, "states_at_fermi_level_per_eV_per_atom": 0.82, "unenhanced_sommerfeld_coefficient_mJ_per_K2_per_mol_of_atoms": 1.94, "density_g_per_cm3": 9.27, "volume_Å3_per_atom": 10.52, "magnetic_order": "ferromagnetic", "kind_of_order_is_decided_in_this_method": true, "net_moment_μB_per_formula_unit": 7.87, "dimensions_of_bonding": 3, "is_polar": false, "nearest_neighbours_Å": {"Ni–Ni": 2.43, "Co–Ni": 2.45}, "neighbours": {"Co": "12 Ni at 2.45 Å [cuboctahedron]", "Ni1": "10 Ni at 2.43 to 2.48 Å and 2 Co at 2.45 Å [cuboctahedron]", "Ni2": "1 Co at 2.45 Å and 11 Ni (4 at 2.46 and 7 at 2.47 Å) [cuboctahedron]"}, "shortest_distances_of_other_pairs_Å": {"Co–Co": 3.49}, "lowest_mixture_of_other_formulas": [{"formula": "Ni", "share_of_atoms": 0.778}, {"formula": "CoNi", "space_group": "Pmma", "share_of_atoms": 0.222, "formation_energy_eV_per_atom": -0.024, "structure_is_from": "our own calculations"}], "energy_above_that_mixture_meV_per_atom": -1}, "structure": {"cell": {"a": 7.366, "c": 3.49}, "sites": [["Co", "2a", 0, 0, 0], ["Ni", "8h", 0.3349, 0.3349, 0], ["Ni", "8i", 0.3323, 0, 0]], "relaxed_in": "r²SCAN", "before_relaxation": {"source": "a calculated one from the Alexandria database", "space_group": "I4/mmm", "cell": {"a": 7.463, "c": 3.512}, "sites": [["Co", "2a", 0, 0, 0], ["Ni", "8h", 0.3347, 0.3347, 0], ["Ni", "8i", 0.3322, 0, 0]]}}, "notes_on_the_results": {"notes": ["The relaxed crystal is itself among the listed phases, one from Alexandria."]}, "run_times": {"relaxation_and_ground_state": ["The learned potential PET-OMat, first guess at the structure, which DFT may not use (9 atoms): 10 s on 4 vCPUs (AMD EPYC).", "r²SCAN single point, 6 runs (9 atoms): from 8 s (81 k-points, spin-polarised) to 21 s (1,029 k-points, spin-polarised) on 4 vCPUs (AMD EPYC), summing to 93 s.", "r²SCAN single point, 6 runs (spin-polarised): from 10 s (18 atoms, 448 k-points) to 83 s (36 atoms, 320 k-points) on 16 vCPUs (AMD EPYC), summing to 2.6 min.", "r²SCAN relaxation, 5 runs (spin-polarised, 5 steps): from 9 s (9 atoms, 375 k-points) to 2.8 min (36 atoms, 96 k-points) on 16 vCPUs, summing to 4.1 min.", "r²SCAN single point, 5 runs (spin-polarised, light settings): from 26 s to 2.5 min (both of those: 18 atoms, 324 k-points) on 16 vCPUs (AMD EPYC), summing to 7.5 min.", "r²SCAN single point (36 atoms, 160 k-points, spin-polarised, light settings): 11 min on 32 vCPUs (Intel Xeon).", "r²SCAN single point, with its SCF unconverged (36 atoms, 160 k-points, spin-polarised, light settings): 5.2 min on 16 vCPUs (AMD EPYC).", "r²SCAN single point with band energies (9 atoms, 1,280 k-points, bands at 229 k-points, spin-polarised): 24 s on 16 vCPUs (AMD EPYC).", "Together these used 11 vCPU-hours."]}}